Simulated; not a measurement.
{"fragment": "SiHCl2", "formula": "SiHCl2", "covered_by": "CH3CH(CH3)O*, 6 in the cell, or 4.4 a nm²", "face": "C54-TiSi₂(111)", "about": "Part of a network of reactions for the thermal atomic layer deposition of TiSi2 on itself. The slab was cut from the crystal at rev-vdW-DF2's lattice (a = 4.805, b = 8.267, c = 8.541 Å), and is 6.9 Å thick, with its lowest 42% of atoms held and Si outermost. In rev-vdW-DF2 it had the lowest surface energy of 26 endings of 9 low-index faces that aren't polar, each in its smallest cell, at chemical potentials midway between those of the film's equilibria with its two neighbouring solids. In rev-vdW-DF2's tests of this slab with Cl, CO and an adatom, a finer k-mesh than the energies' moved an energy of adsorption by up to 0.01 eV (1.1%), a wider cell (where the site was the same) by 0.006 eV (0.5%), and more held layers by 0.04 eV (3.5%), where the percentages are of those energies' mean size. The film is taken to be this form of the crystal, though it may grow in another, or be amorphous.", "method": "Plane-wave PAW DFT in our DFT code. rev-vdW-DF2 made the structures and vibrations, from starts that learned potentials proposed, and r²SCAN+rVV10, optB88-vdW and RPBE are single points on those structures. optB88-vdW is close kin to rev-vdW-DF2, so their agreement shows little. RPBE has no dispersion, so it binds large fragments too weakly, to the slab and to each other. A star marks what is adsorbed. Energies are electronic, with no zero-point energy unless they say so. PET-MAD ran with D3 dispersion. The slab is Ti24Si48, with its lowest 30 atoms held, in a cell of 1.36 nm² by 25 Å, with a dipole correction. Its k-mesh is 2×2 shifted for structures and 3×3 for energies, which are extrapolated from a Gaussian smearing of 0.2 eV. Each energy had a search for lower electronic states. rev-vdW-DF2's also tested for a magnet, and the other methods have spin only where it found one. In a bond or a structure the slab's atoms are marked (s) and the layer's (l), and z is from the slab's highest atom under the layer alone. Atoms count as bonded within 1.22 times the sum of their covalent radii plus 0.1 Å, and hollows of different stacking aren't told apart. Wavenumbers are with the slab held still, so by the reduced mass the stretch of a bond to one of its atoms is too low, by up to about half where that atom is much the lighter. The layer is held still too, so the stretch of a heavy atom's bond to one of its light atoms can be several times too low. The layer's copies are spectators, and whatever the equation names is added to them. Every structure has that same count, which stay whole on the slab but are arranged anew, and its energy is taken against the layer alone, as its own search arranged it, which needn't be the lowest way. What is added can squeeze the spectators into the rest of a small cell, which can cost more than on a wide face at this coverage. Only a metal atom that is added, bare or in a complex, may bond to spectators, and not if one of its ligands is their like. Any other bond to one counts as another species, and so as another step. Whether such a layer would form, or last at a process's temperature, isn't tested here.", "the_layer_alone_in_rev-vdW-DF2": {"copies_by_their_bonds": {"O to 1 Si": 3, "O to 1 Si and 1 Ti": 3}, "it_rebuilds_the_face": "It moves atoms of the slab by up to about 1.1 Å."}, "known_errors": ["Against 9 binding energies of H, O and small molecules on Ru, Rh and Ir, derived from measurements, the mean absolute error was 0.33 eV (29% of the mean size) in rev-vdW-DF2, 0.49 (43%) in r²SCAN+rVV10, 0.33 (29%) in optB88-vdW and 0.29 (25%) in RPBE. In rev-vdW-DF2, all of them were too strong. RPBE's error is mostly that of NH₃ and two alkanes, which it binds too weakly or not at all. In rev-vdW-DF2, 7 differences between them of over 0.2 eV (0.61 on average) were 25% off, and 100% had the right sign. So rev-vdW-DF2 missed our pass mark (0.2 eV and 25%, with differences under 50% off and 85% right in sign). Trends between faces are barely tested. No measured case had a halogen, a precursor or a large ligand, or was on Mo or a compound.", "That check is of clean faces. Among spectators only two values were checked, water's binding among O on Ru and CO's barrier to burning among O on Rh (with 0.44 of a layer, against the measured 0.5), and the mean absolute error was 0.18 eV (20% of the mean size) in rev-vdW-DF2, 0.33 (37%) in r²SCAN+rVV10, 0.18 (21%) in optB88-vdW and 0.27 (30%) in RPBE. These are too few for a pass.", "A lower arrangement may exist. A fragment that is no step's reactant has seldom had such a start.", "Of 161 random states and tops on covered faces, a search twice as long from another seed found one lower by over 0.1 eV for 29 (18%), by 1.12 eV at most, and only a higher one for 25. It found one for 1 of the 2 that had none.", "In 14 random cases with no spin in the narrower cells, VASP's r²SCAN+rVV10 gave the saddles' heights over their two ends within 0.008 eV of this program's on average (1.0% of their mean size), and 0.04 eV at worst."], "search": "The learned potential PET-MAD relaxed 68 starts, and then 48 changes to the lowest. Some were set aside, as it broke up (6 starts); one of the slab's atoms left its site (4 starts); it bonded to a spectator (4 starts); a spectator rose out of contact with the slab (3 starts); two spectators came within bonding distance (1 start). Another learned potential relaxed the lowest again. DFT relaxed 5 of the proposed structures.", "reaction": "2 HCl(g) + SiH4(g) → SiHCl2* + 2.5 H2(g)", "its_energy_eV": {"covered": {"rev-vdW-DF2": -0.96, "r²SCAN+rVV10": -0.99, "optB88-vdW": -1.18, "RPBE": 0.48, "range": "1.66 eV, 184% of their mean size (0.22 eV without RPBE)", "signs": "differ, but only by RPBE's"}, "clean": {"rev-vdW-DF2": -2.3, "r²SCAN+rVV10": -2.29, "optB88-vdW": -2.34, "RPBE": -1.38}}, "rise_from_the_clean_face_eV": {"rev-vdW-DF2": 1.34, "r²SCAN+rVV10": 1.3, "optB88-vdW": 1.16, "RPBE": 1.86, "range": "0.70 eV, 49% of their mean size (0.18 eV without RPBE)", "signs": "agree"}, "in_rev-vdW-DF2": {"bonded": "Cl to 1 Ti; Si to 1 Si", "bonded_on_the_clean_face": "Si to 1 Ti", "bonds_to_the_slab_Å": {"Cl1–Ti(s)": [2.77], "Si2–Si(s)": [2.34]}, "own_bonds_Å": {"Cl1–Si2": 2.13, "Si2–H3": 1.48, "Si2–Cl4": 2.13}, "bader_charge_e": -0.41, "bader_charges_e": {"Cl1": -0.74, "Si2": 1.68, "H3": -0.6, "Cl4": -0.74}, "work_function_eV": {"the_layer_alone": 3.34, "with_it": 3.73}, "wavenumbers_cm-1": "68 76 98 115 149 172 269 427 455 663 738 2201", "to_the_nearest_spectators_Å": ["H3–O(l) 2.41", "Cl1–H(l) 2.53", "Cl1–H(l) 2.75"], "structure_Å": "Cl1 0.00 0.00 1.11; Si2 -2.07 -0.39 1.41; H3 -2.70 0.95 1.47; Cl4 -2.18 -1.08 3.43; Ti(s) -0.61 0.26 -1.58; Si(s) -2.31 -1.50 -0.63; O(l) -4.84 2.02 1.16; H(l) 1.42 0.18 3.20; H(l) -0.67 2.58 1.80"}, "doubts": ["Some of these results are doubtful; see the notes after them."], "notes_on_the_results": {"doubts": ["SiHCl2*, with the layer, moves an atom of the slab by about 1.2 Å, so it doesn't simply lie on the face as that was cut.", "In rev-vdW-DF2 1 of 5 starts of SiHCl2* didn't stay as they were. The lowest of those moved an atom of the surface by 1.8 Å, 0.21 eV above the given state."]}, "run_times": ["a search for a fragment's layers with the learned potential PET-MAD (204 atoms): 7,792 s on 16 vCPUs (AMD EPYC).", "anneals by molecular dynamics, and relaxations with a learned potential, and not DFT (138 atoms): 134 s on one shared H100.", "relaxations with a learned potential, and not DFT, 2 runs (138 to 142 atoms): 2 to 3 s each on one shared H100.", "rev-vdW-DF2 relaxation of a slab in our DFT code, 10 runs (138 to 142 atoms): 140 to 538 s each on 16 vCPUs (AMD EPYC, Intel Xeon).", "rev-vdW-DF2 single point on a slab in our DFT code, with a search for lower electronic states, 3 runs (138 to 142 atoms): 53 to 443 s each on 16 vCPUs (AMD EPYC).", "a search for a fragment's poses with the learned potential PET-MAD (76 atoms): 441 s on 16 vCPUs (AMD EPYC).", "a search for a fragment's poses among spectators with the learned potential PET-MAD (142 atoms): 857 s on 16 vCPUs (Intel Xeon).", "r²SCAN+rVV10 single point on a slab in our DFT code, with a search for lower electronic states, 2 runs (138 to 142 atoms): 217 to 245 s each on 16 vCPUs (AMD EPYC).", "optB88-vdW single point on a slab in our DFT code, with a search for lower electronic states, 2 runs (138 to 142 atoms): 58 to 77 s each on 16 vCPUs (AMD EPYC).", "RPBE single point on a slab in our DFT code, with a search for lower electronic states, 2 runs (138 to 142 atoms): 62 to 90 s each on 16 vCPUs (AMD EPYC, Intel Xeon).", "rev-vdW-DF2 force constants of an adsorbate by finite differences in our DFT code (142 atoms): 422 s on 16 vCPUs (Intel Xeon)."]}